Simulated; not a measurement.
{"film": "amorphous In–Ga–Zn oxide (In:Ga:Zn = 3:2:1)", "defect": "one H in an oxygen vacancy", "method": "Plane-wave PAW DFT in VASP 6.6.1, with the potentials In_d, Ga_d_GW, Zn, O and H, at 450 eV, in a periodic amorphous cell of about 72 metal atoms, made self-consistent at the one k-point (¼, ¼, ¼). Each run begins with a rough one in PBEsol, which in a charged cell gives a BRMIX warning, as it starts from neutral atoms. Every run is a single point at a structure that r²SCAN relaxed in our DFT code, in a cell that a learned potential had quenched. A defect's structure is a minimum from a search about one site. It needn't be the lowest there, nor its charge the stable one. The cell has one defect for about 100 O, and a uniform background cancels any charge. Its O are matched to the perfect film's by the least movement, which also names any vacant site, and a distance from the defect is from the nearest of that site and its H. r²SCAN and LAK are meta-GGAs, and HSE06 is a screened hybrid. A quadrupole coupling, as NMR sees it, is C_Q = eQV_zz/h, where V_zz is the largest principal value in size of the electric field gradient at the nucleus, with the atoms at rest and no spin. η is that tensor's asymmetry, from 0 to 1, and near 1 the sign of C_Q means little. Q is 2.85783 for ²H, −25.58 for ¹⁷O, 772 for ¹¹⁵In, 107 for ⁷¹Ga and 122 for ⁶⁷Zn, in mb (Pyykkö, Mol. Phys. 116, 1328, 2018), the last good to 8%. The cores are frozen, so their polarisation is left out. The atoms described are any H, any hydroxyl's O, the nearest metal to any H on metal and, where electrons are trapped, the nearby metal or pair of metals whose spheres gain most s electrons in r²SCAN. Beside an H, those must also match the metals that hold the electrons in our DFT code. If that leaves no O or no metal, the most changed one is added, which is that within 4 Å whose 1s level the defect moves most, up or down. In, Ga and Zn count as bonded to O within 2.65, 2.35 and 2.5 Å, and to H within 2.45, 2.2 and 2.25, and H to O within 1.3.", "film's_making": "The film is modelled by 8 cubic, periodic and stoichiometric cells of 174 atoms, with no surface and no hydrogen of their own. A learned potential cooled each from a melt, at 10 K/ps from 1,900 to 700 K, at no pressure. r²SCAN relaxed the cells to zero pressure, though a cube keeps a shear stress of about 1 GPa, and aged them: it put a vacancy (neutral, and +2) or a proton at each O, or a hydride beside each metal atom, relaxed, undid that and relaxed again, and kept any form that was over 0.04 eV lower with no O–O or metal–metal bond. A wider search can still find lower ones. A sputtered or ALD film isn't made so, and its structure may differ.", "known_errors": "Against PySCF's r²SCAN with all electrons in 11 small molecules, the gradients at In, Ga and Zn were on average 10 to 12% too small with the usual potentials, and 2 to 4% with semicore ones, which free the next s and p shells. With either they were about 4% too small at O, and 3% too large at H. In four cells of amorphous InGaZnO₄, semicore potentials raised In's by 10%, Ga's by 9% and Zn's by 4%. No value here is corrected for that. In five defects' cells with the usual potentials, a cutoff of 600 eV or four k-points moved an element's in r²SCAN by under 1% on average. No larger cell was tried, and no second code has repeated a film.", "lab_check": "Against seven measured couplings of Zn, Ga and O in crystalline oxides and hydroxides, r²SCAN's median miss was 20%, which misses our bar of 15%, LAK's 20% and HSE06's 18%. r²SCAN's were 20 to 26% too small at three Ga, 43% at the one Zn, and up to 17% too large at three O. With semicore potentials, which we tried afterwards, its median miss was 18%. We found none at In or H, or in a film.", "series": "Quadrupole couplings: single H atoms in oxygen vacancies in amorphous In–Ga–Zn oxide (In:Ga:Zn = 3:2:1)", "cell": {"name": "cell 1, site 157, from a later search", "atoms_with_no_defect": "In36 Ga24 Zn12 O102", "side_Å": 13.07, "film's_density_g/cm³": 6.15}, "charge": "−1", "hydrogen_is": "H on metal", "metals_about_the_vacant_site_in_the_perfect_film": "In2GaZn", "atoms_within_4_Å_of_the_defect_or_described_below,_by_their_numbers_in_this_cell,_xyz_in_Å": "the vacant site: -0.43 1.12 0.47; H 173: 0.00 0.00 0.00; In 17: -0.51 -1.27 1.16; Ga 48: -2.11 2.30 0.83; In 7: 0.41 2.87 1.28; Zn 70: 0.73 1.49 -1.66; O 118: 0.82 -0.24 -2.51; O 133: 1.85 2.56 -0.40; O 110: 1.37 -1.12 2.23; O 79: -1.17 -2.13 -1.52; O 77: -2.63 -1.19 0.94; O 85: -2.08 0.44 -2.21; Ga 47: -0.89 -0.87 -2.81; O 73: -2.62 1.82 2.62; O 151: 1.05 2.14 3.09; O 99: -1.02 -0.57 3.15; O 137: -3.65 1.34 0.31; O 127: -0.52 2.74 -2.52; O 153: -2.54 3.72 -0.29; In 19: -3.34 -0.44 -0.86; In 12: 0.91 0.23 3.84; Zn 68: -1.19 4.26 -1.54; O 121: 3.80 0.16 -0.13; In 23: 3.38 -1.50 -1.38; O 88: -0.99 -3.26 2.00", "about_this_form": ["Its H is bonded as at charge +1, and metals nearby trap the two further electrons. Except in Ga-rich films with no In, such forms nearly always lie over their site's form at +1 in HSE06, even with the Fermi level at the conduction edge.", "The film doesn't go back once this defect is undone, so its changes include a lasting rearrangement."], "nuclei": [{"nucleus": "²H of atom 173", "is": "an H on metal", "neighbours_(and_how_many_O_each_metal_has)": "In at 1.79 Å (4 O); nearest O at 2.65 and 2.85 Å", "C_Q_MHz": {"r²SCAN": 0.054, "LAK": 0.056, "HSE06": 0.055}, "η": {"r²SCAN": 0.04, "LAK": 0.04, "HSE06": 0.03}}, {"nucleus": "¹⁷O of atom 110", "is": "the most changed O within 4 Å", "neighbours_(and_how_many_O_each_metal_has)": "Ga at 1.81 Å (4 O), In at 2.15 Å (6 O), In at 2.17 Å (4 O)", "from_the_defect_Å": 2.85, "in_the_perfect_film": "Ga at 1.85 Å (4 O), In at 2.08 Å (5 O), In at 2.25 Å (6 O)", "moved_from_there_Å": 0.29, "in_the_perfect_film_in_r²SCAN": {"C_Q_MHz": 5.11, "η": 0.32}, "C_Q_MHz": {"r²SCAN": 4.93, "LAK": 4.56, "HSE06": 5.18}, "η": {"r²SCAN": 0.32, "LAK": 0.33, "HSE06": 0.32}}, {"nucleus": "¹¹⁵In of atom 17", "is": "the nearest metal to an H on metal", "neighbours": "O at 2.13, 2.17, 2.17 and 2.22 Å; H at 1.79 Å; nearest metal In at 3.25 Å", "from_the_defect_Å": 1.79, "in_the_perfect_film": "O at 2.03, 2.08, 2.12, 2.33 and 2.36 Å; nearest metal In at 3.28 Å", "moved_from_there_Å": 0.16, "in_the_perfect_film_in_r²SCAN": {"C_Q_MHz": -384, "η": 0.17}, "C_Q_MHz": {"r²SCAN": 368, "LAK": 360, "HSE06": 386}, "η": {"r²SCAN": 0.62, "LAK": 0.62, "HSE06": 0.61}}, {"nucleus": "¹¹⁵In of atom 7", "is": "a metal with a share of the trapped electrons", "neighbours": "O at 2.05, 2.09 and 2.23 Å; nearest metal Ga at 2.62 Å", "from_the_defect_Å": 2.1, "in_the_perfect_film": "O at 2.00, 2.06, 2.09, 2.12 and 2.58 Å; nearest metal In at 3.15 Å", "moved_from_there_Å": 1.13, "s_electrons_gained_in_r²SCAN": 0.14, "in_the_perfect_film_in_r²SCAN": {"C_Q_MHz": -340, "η": 0.23}, "C_Q_MHz": {"r²SCAN": -414, "LAK": -422, "HSE06": -442}, "η": {"r²SCAN": 0.69, "LAK": 0.66, "HSE06": 0.68}}, {"nucleus": "⁷¹Ga of atom 48", "is": "a metal with a share of the trapped electrons", "neighbours": "O at 1.86, 1.89 and 1.92 Å; nearest metal In at 2.62 Å", "from_the_defect_Å": 2.09, "in_the_perfect_film": "O at 1.84, 1.85, 1.88 and 1.89 Å; nearest metal Ga at 3.03 Å", "moved_from_there_Å": 0.37, "s_electrons_gained_in_r²SCAN": 0.08, "in_the_perfect_film_in_r²SCAN": {"C_Q_MHz": 19.6, "η": 0.34}, "C_Q_MHz": {"r²SCAN": 37.0, "LAK": 37.5, "HSE06": 38.2}, "η": {"r²SCAN": 0.15, "LAK": 0.19, "HSE06": 0.15}}], "other_atoms_within_4_Å": {"columns": "the atom (and its neighbours), its distance from the defect in Å, C_Q in MHz in the perfect film in r²SCAN, the same here in r²SCAN, LAK and HSE06, and η here in r²SCAN", "rows": ["Zn 70 (4 O) 2.35 19.5 17.1 17.4 -17.5 0.99", "O 118 (Ga2Zn) 2.65 3.70 3.29 3.05 3.43 0.35", "O 133 (InGa2Zn) 2.83 2.53 2.98 2.89 3.05 0.54", "O 79 (Ga2) 2.87 4.89 4.70 4.41 4.85 0.45", "O 77 (In3) 3.04 5.10 3.81 3.50 4.02 0.65", "O 85 (In2Ga) 3.06 4.58 5.28 4.95 5.50 0.23", "Ga 47 (4 O) 3.07 -15.9 -11.7 -11.7 -12.3 0.85", "O 73 (In2Ga2, was In2Ga) 3.15 5.20 3.18 2.95 3.34 0.72", "O 151 (In3) 3.17 5.28 4.45 4.03 4.73 0.37", "O 99 (In4) 3.22 -2.10 2.34 2.22 2.43 0.80", "O 137 (InGa2) 3.23 -4.00 3.80 3.54 4.00 0.90", "O 127 (In2Zn2) 3.40 1.60 2.03 1.92 2.06 0.09", "O 153 (InGaZn) 3.44 5.82 5.35 4.90 5.61 0.40", "In 19 (5 O) 3.48 176 -184 -184 -194 0.79", "In 12 (6 O) 3.74 205 143 142 151 1.00", "Zn 68 (4 O) 3.80 33.0 35.7 36.4 36.1 0.51", "O 121 (In2Ga) 3.81 5.67 5.49 5.06 5.77 0.43", "In 23 (5 O) 3.95 244 246 241 260 0.87", "O 88 (In4) 3.95 -1.82 -2.22 -2.07 -2.37 0.71"]}, "run_times": ["r²SCAN ground state, with core levels and field gradients, in VASP, 2 runs (174 atoms): 724 to 734 s each on 16 vCPUs (AMD EPYC).", "LAK ground state, with core levels and field gradients, in VASP (174 atoms): 557 s on 16 vCPUs (Intel Xeon).", "HSE06 ground state, with core levels and field gradients, in VASP (174 atoms): 3,535 s on 16 vCPUs (AMD EPYC)."]}